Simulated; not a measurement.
{"material": "amorphous As₃₁Se₅₈Te₁₁", "family": "selector and phase-change alloys", "design": {"base": "Se", "second": "As", "second_percent": 31, "third": "Te", "third_percent": 11, "fourth": null, "fourth_percent": 0}, "nominal_atomic_percent": {"As": 31.0, "Se": 58.0, "Te": 11.0}, "method": "One cell of this glass, which learned potentials quenched from the melt and DFT then relaxed. One cell's values scatter about the glass's. The melts were cooled under a load, which was chosen to bring six trial glasses near their measured densities. So fast a quench leaves more disorder than a real glass has, and the composition may really crystallise or unmix. VASP then calculated the cells in r²SCAN+rVV10 at one k-point, without spin. A learned potential proposes how the ions follow a strain or a field, and directions in which it slides are pinned. That can leave one cell's modulus a fifth too high. The moduli are Voigt's averages, an upper bound. Neighbours are counted within 0.4 Å of the sum of their covalent radii but not across four-membered rings, and their means are over the atoms. The mean bond length averages each kind of bond's median. The formation energy is from the elements' crystals and molecules, with no correction. The electrons' responses are plain r²SCAN's. The spectrum is of independent electrons on a finer mesh, with the empty bands raised by HSE06's shift. Tauc's line is fitted where α is 100,000 to 400,000 per cm. The index is at 1550 nm, from that spectrum alone. The index leaves out the defects' absorption, below the Tauc gap or under 0.25 eV in r²SCAN. A nearly gapless cell's index can be a fifth from the others'.", "check_against_measurements": {"summary": "Against measurements on chalcogenide films and glasses, this method's mean error, and its root-mean-square error in a change, were: density 3% low and 4% (32 cases, and 1 with no value); Young's modulus 14% low and 20% (32 cases); index 7% high and 11% (18 cases); dielectric constant κ 4% high and 24% (8 cases, and 2 with no value); Tauc gap 22% low and 29% (27 cases). Over amorphous materials of all sorts, they were 1% high and 2% for 50 bond lengths, and 1% high and 13% for 53 coordination numbers. Between like materials the Tauc gap did no better than predicting no change. There were too few cases to judge dielectric constant κ. No formation energy or thermal conductivity was compared.", "properties": {"density": {"bar": "met", "least_change_taken_as_resolved": "10%"}, "Young's modulus": {"bar": "missed, with an error in a change of 20%, against a bar of 13% and 44% for predicting no change", "least_change_taken_as_resolved": "22%"}, "refractive index": {"bar": "missed, with an error in a change of 11%, against a bar of 3.5% and 22% for predicting no change", "least_change_taken_as_resolved": "13%"}, "mean bond length": {"bar": "missed, with an error in a change of 2.7% among films, against a bar of 2% and 22% for predicting no change", "least_change_taken_as_resolved": "4%"}, "mean coordination number": {"bar": "missed, with an error in a change of 13% (15% among films), against a bar of 10% and 69% for predicting no change", "least_change_taken_as_resolved": "17%"}}, "failed": {"Tauc gap, between like materials": "an error in a change of 29%, against a bar of 9% and 24% for predicting no change"}}, "atoms_in_the_cell": {"As": 30, "Se": 57, "Te": 11}, "density_g_per_cm3": 4.668, "youngs_modulus_gpa": 15.986, "mean_coordination": 2.327, "mean_bond_length_angstrom": 2.466, "formation_energy_ev_per_atom": 0.0, "bulk_modulus_gpa": 14.367, "shear_modulus_gpa": 6.08, "failures": [], "structure_from_the_learned_potential": {"cubic_cell_side_angstrom": 14.261, "positions_angstrom": {"As": [[5.954, 12.025, 11.944], [10.576, 1.49, 0.154], [12.054, 6.915, 5.461], [7.596, 9.761, 7.653], [0.134, 14.0, 14.258], [5.427, 3.736, 11.889], [12.931, 9.921, 10.021], [3.698, 10.85, 5.312], [12.698, 7.718, 8.89], [9.314, 4.646, 13.301], [6.84, 6.403, 13.734], [1.123, 8.816, 12.43], [1.675, 12.388, 2.818], [7.349, 5.422, 5.505], [9.165, 12.654, 3.559], [11.763, 4.985, 2.753], [8.912, 3.579, 9.724], [4.257, 10.658, 8.996], [2.89, 6.275, 10.919], [12.403, 11.61, 3.011], [4.969, 1.886, 2.278], [3.984, 12.691, 0.391], [6.309, 9.845, 2.861], [5.051, 14.231, 9.582], [5.137, 3.613, 9.399], [0.15, 0.478, 11.155], [1.501, 5.352, 6.708], [14.12, 2.463, 8.455], [11.404, 13.619, 5.867], [2.266, 4.433, 2.606]], "Se": [[4.95, 8.873, 4.562], [12.201, 13.164, 13.599], [2.493, 10.911, 0.164], [5.368, 0.113, 11.962], [11.51, 0.997, 2.333], [6.344, 5.935, 11.44], [8.182, 12.491, 11.133], [7.218, 5.964, 7.843], [0.173, 12.068, 7.515], [1.638, 10.405, 4.162], [11.08, 8.34, 3.744], [0.798, 14.096, 4.399], [1.071, 4.528, 8.961], [10.316, 8.073, 8.547], [1.074, 9.907, 10.28], [3.545, 1.815, 9.276], [8.435, 7.516, 4.91], [13.531, 8.357, 6.677], [3.884, 5.365, 6.405], [10.271, 11.434, 1.843], [13.007, 9.307, 2.733], [8.593, 2.148, 4.57], [11.65, 11.315, 5.281], [8.671, 2.743, 11.987], [6.002, 11.612, 7.64], [8.717, 14.187, 0.108], [7.523, 11.157, 4.499], [3.114, 12.745, 9.507], [4.657, 2.241, 4.636], [7.756, 8.539, 13.483], [2.756, 9.757, 7.284], [9.213, 3.954, 5.971], [9.674, 10.99, 7.988], [7.106, 2.294, 8.828], [1.744, 7.627, 1.193], [0.595, 6.584, 11.629], [7.798, 14.238, 2.26], [1.367, 13.057, 12.442], [9.3, 3.405, 1.078], [7.062, 9.091, 9.986], [3.193, 4.451, 12.43], [4.059, 12.849, 2.875], [13.659, 6.009, 3.915], [11.769, 6.439, 0.755], [6.209, 11.711, 0.036], [10.555, 1.943, 9.01], [12.315, 8.917, 12.096], [2.796, 2.406, 1.438], [6.149, 3.938, 1.684], [12.306, 13.566, 11.261], [12.314, 3.313, 9.847], [12.638, 13.484, 7.996], [7.773, 7.872, 2.668], [14.176, 1.851, 13.108], [13.198, 2.994, 6.284], [3.574, 8.426, 12.029], [1.141, 5.436, 0.732]], "Te": [[9.992, 10.974, 12.064], [6.616, 0.756, 5.429], [4.987, 7.228, 7.855], [4.68, 5.757, 2.699], [9.132, 13.436, 7.262], [4.357, 7.513, 0.376], [9.322, 8.379, 11.108], [11.946, 4.922, 13.01], [1.972, 13.629, 6.632], [13.24, 2.873, 2.204], [1.384, 2.948, 5.571]]}}, "structure_relaxed_by_dft": {"cubic_cell_side_angstrom": 14.26, "positions_angstrom": {"As": [[5.922, 12.039, 12.061], [10.616, 1.557, 0.215], [12.089, 7.013, 5.445], [7.678, 9.818, 7.666], [0.302, 14.137, 14.228], [5.425, 3.714, 11.729], [12.9, 9.918, 10.017], [3.707, 10.701, 5.29], [12.754, 7.655, 8.88], [9.336, 4.7, 13.281], [6.892, 6.253, 13.635], [1.098, 8.823, 12.493], [1.608, 12.31, 2.869], [7.344, 5.349, 5.581], [9.041, 12.62, 3.56], [11.836, 5.06, 2.777], [8.956, 3.51, 9.68], [4.327, 10.6, 8.978], [2.807, 6.318, 10.855], [12.309, 11.688, 2.924], [4.867, 1.69, 2.316], [4.05, 12.76, 0.506], [6.291, 9.686, 2.777], [5.083, 14.146, 9.62], [5.219, 3.528, 9.224], [0.193, 0.544, 11.067], [1.493, 5.386, 6.811], [14.055, 2.492, 8.357], [11.457, 13.712, 5.865], [2.169, 4.294, 2.56]], "Se": [[4.883, 8.719, 4.453], [12.409, 13.132, 13.66], [2.593, 11.032, 0.058], [5.241, 0.11, 12.02], [11.477, 1.163, 2.442], [6.403, 5.899, 11.325], [8.099, 12.582, 11.132], [7.183, 5.86, 7.935], [0.166, 12.02, 7.529], [1.562, 10.331, 4.243], [11.064, 8.379, 3.711], [0.76, 14.041, 4.41], [1.336, 4.345, 8.995], [10.345, 7.944, 8.652], [1.006, 10.072, 10.418], [3.619, 1.714, 9.129], [8.393, 7.445, 4.975], [13.404, 8.575, 6.723], [3.843, 5.665, 6.284], [10.124, 11.41, 1.845], [12.94, 9.395, 2.642], [8.606, 2.136, 4.642], [11.671, 11.423, 5.233], [8.653, 2.789, 11.988], [5.993, 11.597, 7.559], [8.752, 0.003, 0.107], [7.37, 11.108, 4.415], [3.149, 12.668, 9.461], [4.626, 2.189, 4.659], [7.384, 8.476, 13.656], [2.778, 9.65, 7.321], [9.224, 3.92, 6.089], [9.71, 11.132, 8.028], [7.179, 2.112, 8.856], [1.766, 7.437, 1.201], [0.535, 6.62, 11.619], [7.816, 0.075, 2.25], [1.543, 13.276, 12.386], [9.344, 3.487, 1.067], [7.117, 9.116, 9.953], [3.198, 4.455, 12.293], [3.987, 12.768, 3.006], [13.734, 6.113, 3.925], [11.754, 6.525, 0.779], [6.334, 11.833, 0.137], [10.655, 1.862, 9.099], [12.208, 8.986, 12.106], [2.683, 2.22, 1.482], [6.0, 3.702, 1.518], [12.419, 13.484, 11.314], [12.363, 3.361, 9.867], [12.664, 13.469, 8.008], [7.829, 7.747, 2.698], [14.182, 1.942, 12.993], [13.167, 3.155, 6.205], [3.518, 8.446, 12.099], [1.103, 5.285, 0.598]], "Te": [[9.873, 11.145, 12.176], [6.617, 0.746, 5.474], [5.047, 7.314, 7.889], [4.646, 5.5, 2.676], [9.158, 13.532, 7.262], [4.274, 7.444, 0.404], [9.459, 8.536, 11.088], [11.967, 5.033, 13.033], [1.977, 13.581, 6.618], [13.265, 2.957, 2.109], [1.365, 3.014, 5.585]]}}, "run_times": ["melt and quench on a learned NEP in LAMMPS, and an anneal on PET-MAD-S 1.6, 6 runs (98 to 102 atoms): 890 to 1,255 s each on 4 vCPUs (AMD EPYC).", "r²SCAN+rVV10 relaxation in VASP, 6 runs (98 to 102 atoms): 432 to 1,828 s each on 16 vCPUs (AMD EPYC, Intel Xeon).", "r²SCAN response to a field in VASP, 4 runs (98 to 102 atoms): 1,285 to 3,753 s each on 16 vCPUs (AMD EPYC, Intel Xeon).", "r²SCAN+rVV10 force constants in VASP, 4 runs (98 to 102 atoms): 477 to 758 s each on 16 vCPUs (AMD EPYC, Intel Xeon).", "r²SCAN+rVV10 elastic constants in VASP, 6 runs (98 to 102 atoms): 671 to 1,353 s each on 16 vCPUs (AMD EPYC, Intel Xeon).", "HSE06 levels in VASP, 4 runs (98 to 102 atoms): 173 to 271 s each on 16 vCPUs (AMD EPYC, Intel Xeon).", "r²SCAN optical spectrum in VASP, 4 runs (98 to 102 atoms): 404 to 772 s each on 16 vCPUs (AMD EPYC, Intel Xeon)."]}